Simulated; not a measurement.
{"formula": "CaPd2In2", "space_group": "P4/nmm", "property": "optical response and colour of a metal", "method": {"name": "r²SCAN", "program": "dft", "known_error": "In our tests on 21 metals, its reflectance near 633 nm missed the measured one by 4 percentage points in the median, but by 19 to 28 in copper, TiN and AuAl₂, and in an earlier test by 38 in VN."}, "notes": ["The spectrum is that of independent particles, without local fields or spin–orbit coupling. The free electrons' damping isn't calculated, but taken as 0.1 eV. The transitions between bands are smeared by 0.1 eV, and their lifetimes, which would smooth peaks and dips, are left out.", "A reflectance is a flat surface's at normal incidence, and the colour is that of its mirror reflection in daylight. They and ε are means over polarisations. The film is free-standing and has that mean ε, and the sunlight is AM1.5G. The sphere is far smaller than the wavelength, and a value for a range is a mean over photon energy.", "The lowest plasmon is taken as the first energy at which ε₁ rises through zero with an ε₂ under 2, or under 5 if that zero is sharp. The strongest peak of energy loss can lie far higher. Over 8 eV ε₁ often grazes zero, so the plasmon can be many eV wide, and another zero could have counted. Its energy hasn't been tested against measurement."], "structure": {"origin_choice": 2, "cell": {"a": 4.69, "c": 10.254}, "sites": [["Ca", "2c", 0.25, 0.25, 0.2341], ["Pd", "2a", 0.75, 0.25, 0], ["Pd", "2c", 0.25, 0.25, 0.6267], ["In", "2b", 0.75, 0.25, 0.5], ["In", "2c", 0.25, 0.25, 0.8789]], "relaxed_in": "r²SCAN", "starting_structure": "a calculated one from the Alexandria database"}, "values": {"unscreened_plasma_energy_of_free_electrons_eV": 5.23, "least_unscreened_plasma_energy_over_polarisations_eV": 4.02, "polarisation_of_plasmon_and_onset": "across c", "lowest_plasmon_eV": 10.07, "interband_onset_eV": null, "reflectance_percent": {"450 nm": 53, "550 nm": 72, "633 nm": 72, "650 nm": 72}, "permittivity_at_633_nm": {"ε1": -12, "ε2": 10}, "interband_ε2": {"0.5 eV": 94, "0.75 eV": 67, "1 eV": 34, "1.25 eV": 18, "1.5 eV": 14, "2 eV": 9.6, "3 eV": 5.2, "5 eV": 5.2}, "plasmonic_quality_−ε1/ε2_at_633_nm": 1.2, "colour_CIELAB": {"L*": 88, "a*": -5, "b*": 15, "C*": 16}, "sunlight_absorbed_by_an_opaque_piece_percent": 27, "daylight_through_a_10_nm_film_percent": 43, "width_of_hyperbolic_range_eV": 0.0, "absorption_of_a_small_sphere_in_water_um2_per_um3": {"400 to 700 nm": 37, "700 to 1350 nm": 3.7}, "mean_interband_ε2_from_800_to_2500_nm": 41}, "ground_state": {"method": "r²SCAN", "program": "dft", "energy_above_hull_meV_per_atom": 71, "magnetic_order": "none"}, "notes_on_the_results": {"notes": ["The free electrons' plasma energy is 5.23 eV (5.7 across c and 4.0 along c). The plasmon is given for light polarised across c, where the crystal conducts best. That polarisation's ε₁ first rises through zero at 6.58 eV, but with an ε₂ of 3.2 that is too damped to count as a plasmon. With such a loss a zero counts only if its width is under a fifth of its energy, and this one's width is 4.10 eV. The lowest zero that is sharp, or has little loss, is the plasmon at 10.07 eV.", "Up to 8 eV, the mean ε₂ of the transitions between bands has a local peak of 5.9 at 4.1 eV. For light polarised across c, the ε₂ of the transitions between bands is already over 1 at 0.3 eV, the lowest energy that is looked at, so no onset is given. A clear window, in which it stays under 1 just above the plasmon, is looked for only where the plasmon lies under 5 eV.", "At 633 nm, depending on the polarisation, it reflects 71% across c and 76% along c, a contrast of 5 points.", "Between 0.5 and 5 eV, a small sphere of it in water absorbs with its most prominent peak at 2.75 eV, where its cross-section for each volume is 70 μm² per μm³ and ε is −3.6 + 3.6i for the polarisation that absorbs most. By 5 eV that cross-section has risen further, to 88. The sphere's plasmon needs ε₁ near −3.5 and a small ε₂.", "From 3.63 eV to 4.00 eV, ε₁ is negative for one polarisation and positive for another, and that is the widest of several such stretches. But to count as hyperbolic it has to be larger in size than ε₂ in both, and no such range is 0.05 eV wide. Within that stretch it comes nearest at 3.73 eV, where ε is −0.32 + 5.0i across c and 0.33 + 5.2i along c.", "The remaining notes are on the crystal's structure and ground state.", "Another structure of this formula, one from Alexandria in space group P2_1/m, lies 25 meV per atom below the crystal."]}, "run_times": {"this_property": ["r²SCAN single point with independent-particle optics (10 atoms, 294 k-points, 147-point k-mesh for the optics, 170 bands, k·p interpolation between the k-points): 2.3 min on 4 vCPUs (Intel Xeon)."]}}